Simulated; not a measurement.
{"formula": "LiTiI4", "space_group": "P2/m", "property": "magnetic ordering temperature, exchange couplings and magnons", "method": {"name": "r²SCAN+U+rVV10 (U = 1.4 eV on Ti) fit to collinear orders' energies, with a classical Monte Carlo", "program": "The DFT code and UppASD 6.0.2", "known_error": "On oxides and fluorides with a U it was mostly too low, and came within a quarter of the measured ordering temperature for 7 of 9 in our first test but only 1 of 11 in a second, where it gave 0.1 to 2 times the measured one, and it was far too high for a ferromagnetic iodide."}, "notes": ["These values belong to the calculated collinear order, which may well not be the real one, and another order would have others.", "The couplings are from the energies of collinear orders, with the relaxed crystal held. 18 runs were made, in cells of up to 24 atoms. The k-meshes have 16 to 36 points.", "The Curie–Weiss temperature is much rougher than an ordering temperature, and can have the wrong sign where couplings compete.", "A coupling's neighbours are the number of such pairs that an atom of its first site has, on average.", "With the same couplings, quantum spins S would have mean-field and Curie–Weiss temperatures (S + 1)/S times as large as these classical ones.", "With a U the couplings and magnons may still be too strong. Classical spins order too low, which can hide that in the temperature.", "The values leave out spin–orbit coupling.", "The remaining notes are on the crystal's structure and ground state.", "In our tests on five chlorides and bromides, the gap in r²SCAN with a U was up to 1.5 eV too narrow.", "With spin–orbit coupling a gap in r²SCAN+U+rVV10 is usually too narrow, so it needn't be nearer the real one than the gap without.", "r²SCAN+U+rVV10 can choose the wrong magnetic order, or give one to a crystal that really has none.", "A U can give moments to a compound with one d electron that really has none, as it does the metal SrVO₃, and VO₂, whose ions really pair."], "caution": "Some of these results are doubtful; see the notes after them.", "structure": {"cell": {"a": 7.095, "b": 4.144, "c": 6.738, "beta": 90.56}, "sites": [["Li", "1a", 0, 0, 0], ["Ti", "1e", 0.5, 0.5, 0], ["I", "2m", 0.342, 0, 0.2418], ["I", "2n", 0.1807, 0.5, 0.7576]], "relaxed_in": "r²SCAN+U+rVV10 (U = 1.4 eV on Ti)", "starting_structure": "a calculated one from the Alexandria database"}, "values": {"curie_temperature_K": null, "mean_field_temperature_K": null, "curie_weiss_temperature_K": 33, "model_keeps_the_order": null, "magnon_bandwidth_meV": null, "mean_spins_with_what_they_induce_μB": {"Ti": 1.0}, "chief_couplings": [{"pair": "Ti–Ti", "distance_Å": 4.14, "neighbours": 2, "J_meV": 4.74}, {"pair": "Ti–Ti", "distance_Å": 6.74, "neighbours": 2, "J_meV": 0.09}, {"pair": "Ti–Ti", "distance_Å": 8.22, "neighbours": 4, "J_meV": -0.03}, {"pair": "Ti–Ti", "distance_Å": 8.29, "neighbours": 2, "J_meV": -0.57}]}, "ground_state": {"method": "r²SCAN+U+rVV10", "program": "dft", "energy_above_hull_meV_per_atom": 0, "magnetic_order": "ferromagnetic", "kind_of_order_is_decided_in_this_method": false}, "notes_on_the_results": {"notes": ["They are fitted to E = −Σ J e·e over pairs of unit vectors, so a positive J favours parallel spins. There are 6 couplings, out to 8.3 Å, which take in those of longer bonds. Of the couplings, 2 are too small to tell from none, and taken as none. The fit misses the energies by 0.06 meV per spin, where those energies span 9.8 meV per spin.", "All of one atom's couplings add up to: Ti +8.40 meV.", "Cooled in UppASD, the model ends in another collinear order, 0.11 meV per spin below this order. That gain is 2.5% of the cooled state's energy. In that state the Ti–Ti pairs at 8.22 Å that are parallel in this order have a mean cosine of −1.00. The gain is under twice what the fit misses its own energies by, so it doesn't show which state is really lower.", "In a classical Monte Carlo (UppASD) the cooled state orders at 6.5 K, against 33 K in mean field. Since that state isn't the collinear order that was calculated, neither of its temperatures is given as a value.", "The remaining notes are on the crystal's structure and ground state.", "The magnetic order is undecided, since the lowest states are too close to rank with confidence."]}, "run_times": {"this_property": ["r²SCAN+U+rVV10 single point, 14 runs (12 atoms, spin-polarised): from 30 s (3×3×3 k-mesh) to 50 s (30 k-points) on 4 vCPUs (Intel Xeon), summing to 9.3 min.", "r²SCAN+U+rVV10 single point, 4 runs (24 atoms, 16 k-points, spin-polarised): 19 to 31 s each on 16 vCPUs (Intel Xeon), summing to 98 s.", "UppASD, classical Heisenberg Monte Carlo temperature scan with the model's ground state (1 spin and 5 couplings per cell, supercells of some thousands of spins): 27 s on 16 vCPUs (AMD EPYC).", "Together these used 71 vCPU-minutes."]}}